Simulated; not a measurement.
{"formula": "Rb2MnP2S6", "space_group": "P2_1/c", "property": "band gap and magnetic moments under pressure", "method": {"name": "r²SCAN+rVV10, from cells of slightly less and more volume with the shape and atoms relaxed, at 0 K", "program": "dft", "known_error": "In our tests of r²SCAN on nine mostly stiff crystals without moments, the gap's dE/d ln V was on average 1.0 eV from the measured one and its dE/dP 7 meV per GPa, though a soft crystal's error per GPa can be many times that, and those tests say nothing of a magnet's slopes."}, "notes": ["The remaining notes are on the crystal's structure and ground state.", "Without a U, the gap in r²SCAN+rVV10 of a compound with moments on an open d shell can be several times too narrow.", "r²SCAN+rVV10 can choose the wrong magnetic order, or give one to a crystal that really has none."], "structure": {"cell": {"a": 6.124, "b": 12.239, "c": 8.991, "beta": 124.55}, "sites": [["Rb", "4e", 0.2949, 0.1745, 0.5244], ["Mn", "2a", 0, 0, 0], ["P", "4e", 0.3423, 0.5408, 0.3728], ["S", "4e", 0.0443, 0.0698, 0.7451], ["S", "4e", 0.2235, 0.6689, 0.4534], ["S", "4e", 0.4727, 0.0774, 0.2481]], "relaxed_in": "r²SCAN+rVV10", "starting_structure": "a measured one from the Crystallography Open Database"}, "values": {"gap_slope_with_pressure_meV_per_GPa": -67.6, "gap_slope_with_log_volume_eV": 1.4, "least_direct_gap_slope_with_log_volume_eV": 1.15, "log_moment_slope_with_log_volume": 0.03, "hydrostatic_bulk_modulus_GPa": 20.8}, "ground_state": {"method": "r²SCAN+rVV10", "program": "dft", "energy_above_hull_meV_per_atom": 0, "band_gap_eV": 2.24, "magnetic_order": "antiferromagnetic"}, "notes_on_the_results": {"notes": ["With 2% less and more volume (steps of 0.02 in ln V), and the shape and atoms relaxed, in the same magnetic order, the pressure changes by +0.44 and −0.39 GPa, which is a bulk modulus of 20.8 GPa. Each 1% of volume changes a by 0.17%, b by 0.34% and c by 0.35%, and the angles too.", "The r²SCAN+rVV10 gap changes by −29 meV when squeezed and by +27 meV when stretched, so dE/d ln V is 1.40 eV and dE/dP is −67.6 meV per GPa.", "The least direct gap changes by −23 meV when squeezed and by +23 meV when stretched, so its dE/d ln V is 1.15 eV and its dE/dP is −55.6 meV per GPa.", "The integral of the spin density's size, which is 0.45 μB per atom, changes by −0.05% when squeezed and by +0.05% when stretched, so d ln m/d ln V is 0.03."]}, "run_times": {"this_property": ["r²SCAN+rVV10 relaxation in a fixed cell, 9 runs (44 atoms, 36 k-points, spin-polarised): from 52 s (3 steps) to 2.4 min (5 steps) on 16 vCPUs (AMD EPYC), summing to 14 min.", "r²SCAN+rVV10 single point with band energies, 3 runs (44 atoms, 36 k-points, bands at 29 k-points, spin-polarised): 68 to 85 s each on 16 vCPUs (AMD EPYC), summing to 3.8 min.", "Together these used 4.7 vCPU-hours."]}}